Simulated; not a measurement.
{"formula": "InAlF4", "space_group": "P4/mmm", "property": "electric field gradients and quadrupole couplings", "method": {"name": "r²SCAN", "program": "dft", "known_error": "In our tests on 74 crystals, 83 quadrupole couplings of various elements lay typically 10% from the measured ones, and within 25% four times in five, though small ones can be far off."}, "notes": ["The gradients are for atoms at rest. Vzz is the tensor's principal value of largest size. A coupling is the size of eQVzz/h, for the isotope's tabulated quadrupole moment Q (Stone, IAEA, INDC(NDS)-0833, 2021). A site's number counts its element's sites in the structure's order.", "Spin–orbit coupling is left out, which can move the gradients at and beside In. In our tests it moved some heavy elements' by next to nothing, and Bi's in Bi₂Se₃ by over half.", "The remaining notes are on the crystal's structure and ground state.", "The gap of a halide in r²SCAN is typically 25 to 35% too narrow, by our tests."], "caution": "The crystal's structure or ground state is in some doubt; see the notes after the results.", "structure": {"cell": {"a": 3.636, "c": 6.336}, "sites": [["In", "1a", 0, 0, 0], ["Al", "1d", 0.5, 0.5, 0.5], ["F", "2e", 0, 0.5, 0.5], ["F", "2h", 0.5, 0.5, 0.2197]], "relaxed_in": "r²SCAN", "starting_structure": "a calculated one from the Alexandria database"}, "values": {"sites": {"In": {"Vzz_1e21_V_per_m2": 2.16, "asymmetry": 0.0, "isotope": "115In", "quadrupole_coupling_size_MHz": 40.3, "highest_NQR_line_MHz": 6.71}, "Al": {"Vzz_1e21_V_per_m2": -2.13, "asymmetry": 0.0, "Vzz_axis": "along c (towards a neighbouring F)", "isotope": "27Al", "quadrupole_coupling_size_MHz": 7.55, "highest_NQR_line_MHz": 2.26}, "F1": {"Vzz_1e21_V_per_m2": 11.7, "asymmetry": 0.04}, "F2": {"Vzz_1e21_V_per_m2": 5.36, "asymmetry": 0.0}}}, "ground_state": {"method": "r²SCAN", "program": "dft", "energy_above_hull_meV_per_atom": 43, "magnetic_order": "none"}, "notes_on_the_results": {"notes": ["By Löwdin's projections, Al's p orbital along the axis of Vzz holds 0.38 electrons, and the two across it 0.36 each on average. These counts move charge from anions to cations, so they compare only between sites with like neighbours, and to about 0.03 electron. In our tests an imbalance of under 0.2 electron followed the gradient poorly.", "The remaining notes are on the crystal's structure and ground state.", "Another structure of this formula, one built by analogy with a form of TlAlF₄, in space group Imma, lies 22 meV per atom below the crystal."]}, "run_times": {"this_property": ["r²SCAN single point with electric field gradients (6 atoms, 400 k-points): 6 s on 4 vCPUs (AMD EPYC).", "r²SCAN single point (6 atoms, 400 k-points): 5 s on 4 vCPUs (AMD EPYC).", "Together these used 44 vCPU-seconds."]}}